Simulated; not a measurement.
{"formula": "Mn3RhN", "space_group": "Pm-3m", "property": "magnetic ground state among collinear orders", "method": {"name": "r²SCAN", "program": "dft", "known_error": "On metals of V to Ni other than oxides and halides in our tests, it told rightly whether a magnet has a net moment or is an antiferromagnet in 82 of 96, made strong magnets' net moments 14% too large on average, and gave moments to 13 of 22 that have no magnetic order."}, "notes": ["The moments are spins alone, and a site's is that within a sphere whose radius is about 0.4 of its atom's shortest bond.", "r²SCAN can give a metal moments that are too large, or that the real one lacks, and can choose the wrong order.", "r²SCAN's large moments on Mn made several metals' volumes over 5% too large in our tests."], "caution": "Some of these results are doubtful; see the notes after them.", "structure": {"cell": {"a": 3.927}, "sites": [["Mn", "3c", 0, 0.5, 0.5], ["Rh", "1a", 0, 0, 0], ["N", "1b", 0.5, 0.5, 0.5]], "relaxed_in": "r²SCAN", "starting_structure": "a measured one from the Crystallography Open Database"}, "values": {"magnetic_order": "antiferromagnetic", "kind_of_order_is_decided_in_this_method": true, "net_moment_μB_per_formula_unit": 0.0, "site_moments_μB": {"Mn": [3.17, -3.17, 2.92, -2.92], "Rh": [0.2, -0.2]}, "list_of_orders": [{"order": "the ground state's order (spins opposed in 2/3 of the Mn–Mn pairs at 2.82 Å and 1/3 of the bridged Mn–Mn pairs at 3.99 Å)", "energy_meV_per_magnetic_atom": -162}, {"order": "spins opposed in 1/3 of the Mn–Mn pairs at 2.82 Å and 1/3 of the bridged Mn–Mn pairs at 3.99 Å", "energy_meV_per_magnetic_atom": -153}, {"order": "spins opposed in 2/3 of the Mn–Mn pairs at 2.82 Å and none of the bridged Mn–Mn pairs at 3.99 Å", "energy_meV_per_magnetic_atom": -135}, {"order": "parallel spins", "energy_meV_per_magnetic_atom": 0}, {"order": "spins opposed in half of the Mn–Mn pairs at 2.82 Å and all of the bridged Mn–Mn pairs at 3.99 Å", "energy_meV_per_magnetic_atom": 24}]}, "ground_state": {"method": "r²SCAN", "program": "dft", "energy_above_hull_meV_per_atom": 0}, "notes_on_the_results": {"notes": ["By their coarse meshes of k-points, the list's energies can be several meV off.", "Learned potentials relaxed some other structures of this formula and put them higher, and DFT didn't calculate them, so one may still be lower.", "Spins are opposed in 2/3 of the Mn–Mn pairs at 2.78 Å and in 1/3 at 3.93 Å. The pairs that N bridges at over 140° are Mn–N–Mn at 3.93 Å (180°), 1/3 opposed.", "This is the lowest state found from six collinear starts. The list's distances and energies, per Mn, are from rougher runs with fewer k-points, on the structure relaxed from parallel spins. With the two compared states relaxed and with the full k-points, this state lies 193 meV per Mn below parallel spins.", "In its magnetic order, a distortion strains the crystal by up to 1.2% and shifts atoms by up to 0.06 Å, which is averaged out in the structure that is given. Before that averaging, 2/3 of Mn has 2 N at 1.98 Å and 1/3 has 2 N at 1.94 Å."]}}